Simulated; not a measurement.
{"formula": "Mg4HgS5", "space_group": "R3m", "property": "electronic permittivity and Born charges", "method": {"name": "HSE06 perturbation theory, with the ions held, on the structure from r²SCAN", "program": "dft", "known_error": "In our tests of HSE06 on 19 crystals without moments, the electronic permittivity was typically 2% from the measured one, and at worst 35% too low."}, "notes": ["Those differ slightly, which adds to the error of any difference between the runs, and can by itself fail a check.", "The indices and the reflectance, at normal incidence, hold well below the gap and above the vibrations, and the polarisability is by Clausius and Mossotti's relation. A single permittivity is a mean over directions, and the single index and the reflectance follow from the mean electronic permittivity. The principal indices are listed lowest first, and the birefringence is their spread.", "Tensors have x along a and y in the plane of a and b, and a Born tensor is that of the atom at its site's listed position, with a row for each direction of the field. An element's sites are numbered in the structure's order.", "The structure's stability wasn't tested in HSE06.", "The values leave out spin–orbit coupling.", "The remaining notes are on the crystal's structure and ground state.", "The gap in r²SCAN is typically 20 to 30% too narrow, by our tests."], "caution": "Some of these results are doubtful; see the notes after them.", "values": {"electronic_permittivity": 4.33, "refractive_index": 2.08, "principal_refractive_indices": [2.047, 2.098, 2.098], "birefringence": 0.05, "reflectance_below_the_gap": 0.123, "electronic_polarisability_Å3_per_formula_unit": 29.3, "electronic_permittivity_tensor": [[4.4, 0, 0], [0, 4.4, 0], [0, 0, 4.19]], "born_charges_e": [{"site": "Mg1", "mean": 1.94, "tensor": [[1.84, 0, 0], [0, 1.84, 0], [0, 0, 2.13]]}, {"site": "Mg2", "mean": 1.91, "tensor": [[1.92, 0, 0], [0, 1.92, 0], [0, 0, 1.88]]}, {"site": "Mg3", "mean": 1.98, "tensor": [[1.91, 0, 0], [0, 1.91, 0], [0, 0, 2.12]]}, {"site": "Mg4", "mean": 1.99, "tensor": [[1.92, 0, 0], [0, 1.92, 0], [0, 0, 2.12]]}, {"site": "Hg", "mean": 2.33, "tensor": [[2.6, 0, 0], [0, 2.6, 0], [0, 0, 1.8]]}, {"site": "S1", "mean": -1.99, "tensor": [[-1.93, 0, 0], [0, -1.93, 0], [0, 0, -2.11]]}, {"site": "S2", "mean": -1.99, "tensor": [[-1.93, 0, 0], [0, -1.93, 0], [0, 0, -2.11]]}, {"site": "S3", "mean": -1.87, "tensor": [[-1.88, 0, 0], [0, -1.88, 0], [0, 0, -1.86]]}, {"site": "S4", "mean": -1.99, "tensor": [[-1.92, 0, 0], [0, -1.92, 0], [0, 0, -2.13]]}, {"site": "S5", "mean": -2.3, "tensor": [[-2.53, 0, 0], [0, -2.53, 0], [0, 0, -1.84]]}]}, "structure": {"cell": {"a": 4.044, "c": 49.432}, "sites": [["Mg", "3a", 0, 0, 0], ["Mg", "3a", 0, 0, 0.1969], ["Mg", "3a", 0, 0, 0.3988], ["Mg", "3a", 0, 0, 0.7978], ["Hg", "3a", 0, 0, 0.597], ["S", "3a", 0, 0, 0.1472], ["S", "3a", 0, 0, 0.3492], ["S", "3a", 0, 0, 0.5454], ["S", "3a", 0, 0, 0.7482], ["S", "3a", 0, 0, 0.9505]], "relaxed_in": "r²SCAN", "starting_structure": "a calculated one from the Alexandria database"}, "ground_state": {"method": "r²SCAN", "program": "dft", "energy_above_hull_meV_per_atom": 38, "magnetic_order": "none"}, "notes_on_the_results": {"notes": ["The field's k-mesh was a little too coarse. So HSE06's response is corrected by two thirds of the change that r²SCAN shows from that mesh to a converged one, since HSE06's electronic permittivity changed by about that share in our tests. Uncorrected, the mean electronic permittivity is 4.26."]}, "run_times": {"this_property": ["HSE06 single point (10 atoms, 25 k-points): 8 s on 16 vCPUs (AMD EPYC).", "HSE06 DFPT permittivity and Born charges with their ground state (10 atoms, 25 k-points): 5.4 min on 16 vCPUs (AMD EPYC).", "r²SCAN DFPT permittivity and Born charges with their ground state (10 atoms, 25 k-points): 64 s on 4 vCPUs (AMD EPYC).", "r²SCAN DFPT permittivity and Born charges with their ground state (10 atoms, 100 k-points, further k-points of its own for the field's response): 29 s on 16 vCPUs (AMD EPYC).", "Together these used 1.7 vCPU-hours."]}}